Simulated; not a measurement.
{"formula": "MnGeP2", "space_group": "I-42d", "property": "relaxed structure and ground state", "method": {"name": "BLYP", "program": "dft", "in_general": "The crystal is relaxed with density functional theory in a plane-wave PAW code, using BLYP, a GGA functional, with spin. DFT starts from a learned potential's guess (PET-MAD or PET-OMat) where that lies near the starting structure, and from the starting structure too where the guess goes far. A few collinear magnetic orders are tried wherever a moment survives, and the relaxation keeps the starting symmetry unless such an order lowers it. All this is at 0 K, for perfectly ordered crystals, without zero-point energy, spin–orbit coupling, a Hubbard U or long-range dispersion forces."}, "structure": {"cell": {"a": 5.635, "c": 10.869}, "sites": [["Mn", "4a", 0, 0, 0], ["Ge", "4b", 0, 0, 0.5], ["P", "8d", 0.2508, 0.25, 0.125]], "relaxed_in": "BLYP", "starting_structure": "a calculated one from the Alexandria database", "before_relaxation": {"space_group": "I-42d", "cell": {"a": 5.5, "c": 10.689}, "sites": [["Mn", "4a", 0, 0, 0], ["Ge", "4b", 0, 0, 0.5], ["P", "8d", 0.2387, 0.25, 0.125]]}}, "values": {"volume_Å3_per_atom": 21.57, "density_g_per_cm3": 3.65, "formation_energy_eV_per_atom": -0.144, "band_gap_eV": 0.39, "least_direct_gap_eV": 0.63, "magnetic_order": "antiferromagnetic", "net_spin_moment_μB_per_formula_unit": 0.0, "largest_atomic_spin_moment_μB": 3.53}, "notes_on_the_results": {"notes": ["Relaxed MnGeP₂: space group I-42d, 8 atoms in the primitive cell, 21.57 Å³ per atom, 3.65 g/cm³", "Neighbours: Mn has 4 P at 2.41 Å [MnP₄ tetrahedron]. Ge has 4 P at 2.41 Å [GeP₄ tetrahedron]. P has 2 Ge at 2.41 Å and 2 Mn at 2.41 Å. The shortest Mn–Mn distance is 3.91 Å, Mn–Ge 3.91 Å and Ge–Ge 3.91 Å.", "Formation energy: −0.144 eV per atom, from α-Mn (space group I-43m, taken as ferrimagnetic, unlike the real metal), Ge (space group Fd-3m) and black P (space group Cmce; measured enthalpies usually start from red P or else from white P, which lies higher).", "Magnetism: antiferromagnetic, with no net moment. Spins are opposed in all of the Mn–Mn pairs at 3.91 Å and in none at 5.63 Å. The spins form alternating (001) layers, 2.7 Å apart. The moments within atomic spheres, whose radii are about 0.4 of each atom's shortest bond and so grow with it, are Mn ±3.53 μB.", "This is the lowest state found from six collinear starts. On the structure relaxed from parallel spins, rougher runs with fewer k-points give the states these energies in meV per Mn, by the share of Mn–Mn pairs that are opposed: this order (all at 3.92 Å and none at 5.59 Å), −128; 3/4 at 3.92 Å and half at 5.59 Å, −95; half at 3.92 Å and all at 5.59 Å, −26; half at 3.92 Å and none at 5.59 Å, −25; parallel, 0. With each relaxed and with the full k-points, this state lies 205 meV per Mn below parallel spins. The list leaves out further states, from +3.3 up.", "Band gap (BLYP): 0.39 eV, indirect, from the zone-boundary point k = (0.5, 0.5, 0.5) to the zone-boundary point k = (0, 0, 1). The least direct gap is 0.63 eV, at a point near k = (0, 0, 0.67). Here k is in the reciprocal axes of the conventional cell."]}, "run_times": {"this_calculation": ["The learned potential PET-OMat, first guess at the structure, which DFT may not use (8 atoms): 13 s on 4 vCPUs (AMD EPYC).", "BLYP single point, 7 runs (spin-polarised): from 9 s (8 atoms, 75 k-points) to 20 s (8 atoms, 600 k-points) on 4 vCPUs, summing to 89 s.", "BLYP single point, 3 runs (16 atoms, 128 k-points, spin-polarised, light settings): 6 to 11 s each on 16 vCPUs, summing to 25 s.", "BLYP relaxation (8 atoms, 245 k-points, spin-polarised, 6 steps): 22 s on 4 vCPUs (AMD EPYC).", "BLYP relaxation (8 atoms, 245 k-points, spin-polarised, 6 steps): 10 s on 16 vCPUs (AMD EPYC).", "BLYP single point with band energies (8 atoms, 245 k-points, bands at 128 k-points, spin-polarised): 25 s on 16 vCPUs (AMD EPYC).", "BLYP single point with band energies (8 atoms, 245 k-points, bands at 13 k-points, spin-polarised): 12 s on 4 vCPUs (AMD EPYC).", "Together these used 25 vCPU-minutes."]}}